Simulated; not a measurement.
{"formula": "Sb2O3", "space_group": "P2_12_12_1", "property": "spin–orbit splittings at the band edges", "method": {"name": "r²SCAN with spin–orbit coupling", "program": "dft", "known_error": "In our tests on 11 semiconductors with no atom heavier than tellurium, r²SCAN's split-off energies were typically 5% under the measured ones (in Carrier and Wei, arXiv:cond-mat/0403409), while its gaps are usually too narrow, and its spin splittings have had only one test against measurement (Sakano et al., arXiv:1205.3005)."}, "notes": ["The bands, and so the gap, were made self-consistent with spin–orbit coupling, with no atom moved.", "Coordinates of k are in the reciprocal axes of the conventional cell.", "The remaining notes are on the crystal's structure and ground state.", "The measured crystal that matches it was made under high pressure, and may be only metastable at normal pressure.", "A real form can lie above another if it is made at high pressure or temperature. DFT can also misrank two forms, as r²SCAN puts rutile above anatase, and hcp Co above bcc.", "The gap in r²SCAN is typically 20 to 30% too narrow, by our tests."], "caution": "The crystal's structure or ground state is in some doubt; see the notes after the results.", "structure": {"cell": {"a": 7.611, "b": 7.719, "c": 11.809}, "sites": [["Sb", "4a", 0.0078, 0.012, 0.243], ["Sb", "4a", 0.0377, 0.566, 0.7617], ["Sb", "4a", 0.222, 0.2905, 0.485], ["Sb", "4a", 0.2312, 0.2421, 0.0168], ["O", "4a", 0.0146, 0.3598, 0.3922], ["O", "4a", 0.0654, 0.6848, 0.614], ["O", "4a", 0.0612, 0.2188, 0.1432], ["O", "4a", 0.1358, 0.7649, 0.8504], ["O", "4a", 0.1556, 0.4831, 0.9905], ["O", "4a", 0.2555, 0.4275, 0.7474]], "relaxed_in": "r²SCAN", "starting_structure": "a measured one from the Crystallography Open Database"}, "values": {"r²SCAN_gap_without_the_coupling_eV": 2.95, "r²SCAN_gap_with_the_coupling_eV": 2.91, "valence_top_at": "near k = (0.42, 0, 0)", "conduction_bottom_at": "Γ", "valence_spin_splitting_meV": 25, "conduction_spin_splitting_meV": 0, "conduction_spin_splitting_coefficient_α_eV_Å": 0.09}, "measured": ["Measured on Sb2O3 (phase not stated): band gap 4.2 eV."], "ground_state": {"method": "r²SCAN", "program": "dft", "energy_above_hull_meV_per_atom": 33, "magnetic_order": "none"}, "notes_on_the_results": {"notes": ["Without the coupling, neither edge is a threefold level that lies clear of the other bands, so no split-off energy is given.", "Spins at the valence edge: the band's two branches lie 25 meV apart. The edge lies 0.069 Å⁻¹ from the zone-boundary point k = (0.5, 0, 0), where time reversal makes them meet, and 16 meV higher than the band there. The mean of the two branches is higher at the edge too, and without the coupling the edge already lies 0.09 Å⁻¹ from that point. So it has been moved by something besides the splitting, and no linear coefficient describes it. Close to that point the band's branches part by 2αk, with α of 0.39 eV Å along [1 0 0] and next to nothing across it, which doesn't count as the edge's.", "Spins at the conduction edge: the band's two branches lie within 1 meV of each other. Near Γ they part by 2αk, with a linear coefficient α of 0.09 eV Å across [1 0 0] and 0.07 along it. The spins point towards the point or away from it, in a radial pattern, one way where k lies along [0 0 1] and the other way where it lies across that. Their component along any one axis makes up at most 38% of their squared length, with each direction of k weighted by its splitting squared. Rashba's pattern makes up 0% of the spins' squared length, with the same weights.", "The remaining notes are on the crystal's structure and ground state.", "Its volume ends 5% larger than in the measured structure from which it began, which is beyond the usual error.", "The crystal lies 33 meV per atom above another structure of this formula, a measured one (COD 9007609) in space group Fd-3m, made of separate Sb₄O₆ molecules."]}, "run_times": {"this_property": ["r²SCAN+SOC single point with band energies (40 atoms, 18 k-points, with a search for the band edges over many further k-points): 7.1 min on 16 vCPUs (AMD EPYC)."]}}